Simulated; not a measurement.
{"formula": "ThNiSn", "space_group": "F-43m", "property": "surface energy and band edges", "of": {"face": "(1 0 0)", "termination": "half a plane of Ni, with ThSn at 1.64 Å beneath it as cut"}, "method": {"name": "r²SCAN on a slab, with HSE06 for the band edges that are marked so", "program": "dft", "known_error": "In our tests on ten faces, ionisation energies were on average 0.4 eV off in HSE06 and 0.8 in r²SCAN, and up to 1.1 and 1.7 too low (MgO), and seven faces' affinities 0.3 and 0.4 eV off on average, and up to 0.9 and 1.2; the surface energy is untested."}, "notes": ["The slab has no spin, so any moment that Ni would take up at the face is left out.", "The band edges given are the crystal's own.", "The surface stress is rough: in our test on one face of a metal, it went from 0.8 to 1.9 N/m with the mesh and the thickness.", "The cut leaves half of one plane on each side, and a face that ends in a whole plane can have very different values.", "The cut breaks 9.3 Ni–Sn (2.84 Å), 9.3 Th–Ni (2.84 Å) and 9.3 Th–Sn (3.28 Å) bonds per nm², for the two new faces together.", "The slab is bare and stoichiometric. A learned potential (PET-OMat) chose its cut and starting positions, from which r²SCAN relaxed it, with its middle held. A reconstruction may have been missed.", "The remaining notes are on the crystal's structure and ground state.", "The ground state's two gaps alone don't show whether spin–orbit coupling has inverted the bands.", "In an intermetallic compound, boride, carbide or silicide of a transition metal, the gap in r²SCAN can be too wide as well as too narrow.", "With spin–orbit coupling a gap in r²SCAN is usually too narrow, unless the bands are inverted, so it needn't be nearer the real one than the gap without."], "caution": "Some of these results are doubtful; see the notes after them.", "values": {"surface_energy_J_per_m2": 1.29, "ionisation_energy_eV": 4.07, "electron_affinity_eV": 3.62, "ionisation_energy_hse06_eV": 4.22, "electron_affinity_hse06_eV": 3.66, "work_function_eV": 3.62, "gap_at_face_eV": 0.0, "tensile_surface_stress_averaged_over_directions_N_per_m": 0.2, "outer_atoms_move_out_from_slab_middle_A": {"Ni": -0.69}}, "structure": {"cell": {"a": 6.561}, "sites": [["Th", "4a", 0, 0, 0], ["Ni", "4c", 0.25, 0.25, 0.25], ["Sn", "4b", 0.5, 0.5, 0.5]], "relaxed_in": "r²SCAN", "starting_structure": "a measured one from the Crystallography Open Database", "slab": {"atoms": 42, "thickness_A": 23.0, "surface_cell": {"a": 6.56, "b": 6.56, "gamma": 90.0}}}, "ground_state": {"method": "r²SCAN", "program": "dft", "energy_above_hull_meV_per_atom": 0, "magnetic_order": "none"}, "notes_on_the_results": {"notes": ["The face has states of its own at the Fermi level. Moments or a larger reconstruction could open a gap and lower the energy.", "HSE06 was run on a mesh that is coarse for a slab with no gap, so its band edges are less sure.", "The values leave out spin–orbit coupling, which takes the crystal's gap from 0.45 to 0.15 eV, and can move both band edges. If it inverts the bands, the real face may have states that cross the gap.", "Another cut of this face gives 1.32 J/m², as the mean of its two sides.", "The remaining notes are on the crystal's structure and ground state.", "Learned potentials relaxed some other structures of this formula and put them higher, and DFT didn't calculate them, so one may still be lower."]}, "run_times": {"this_property": ["The learned potential PET-OMat, first guess at the structure, which DFT may not use (3 atoms): 7 s on 4 vCPUs (Intel Xeon).", "The learned potential PET-OMat, screening and relaxations of candidate slabs, 3 runs (at most 128 atoms): from 22 s (1 face) to 72 s (8 faces) on 16 vCPUs, summing to 2.2 min.", "r²SCAN single point, 11 runs: from 18 s (12 atoms, 16 k-points, cell with vacuum) to 2.1 min (21 atoms, 49 k-points, cell with vacuum) on 4 vCPUs (Intel Xeon), summing to 13 min.", "r²SCAN single point, 4 runs (cell with vacuum): from 33 s (42 atoms, 25 k-points) to 73 s (21 atoms, 108 k-points) on 16 vCPUs, summing to 3.7 min.", "r²SCAN single point, 4 runs: from 10 s (3 atoms, 539 k-points) to 90 s (3 atoms, 3,024 k-points) on 4 vCPUs, summing to 2.2 min.", "r²SCAN single point (30 atoms, 25 k-points, cell with vacuum): 24 s on 16 vCPUs (Intel Xeon).", "r²SCAN relaxation in a fixed cell (15 atoms, 25 k-points, cell with vacuum, 5 steps): 49 s on 4 vCPUs (Intel Xeon Platinum 8259CL).", "r²SCAN relaxation in a fixed cell (30 atoms, 16 k-points, cell with vacuum, 5 steps): 40 s on 16 vCPUs (Intel Xeon).", "r²SCAN relaxation in a fixed cell, 6 runs (cell with vacuum): from 20 s (21 atoms, 20 k-points, 6 steps) to 63 s (30 atoms, 48 k-points, 4 steps) on 16 vCPUs, summing to 3.3 min.", "r²SCAN relaxation in a fixed cell (12 atoms, 25 k-points, cell with vacuum, 5 steps): 45 s on 4 vCPUs (Intel Xeon).", "r²SCAN single point with band energies, 4 runs (cell with vacuum): from 20 s (18 atoms, 49 k-points, bands at 12 k-points) to 96 s (30 atoms, 108 k-points, bands at 22 k-points) on 16 vCPUs, summing to 3.4 min.", "r²SCAN single point with band energies, 2 runs (3 atoms, bands at 1 k-point): 9 s (7×7×7 k-mesh) and 10 s (6×6×6 k-mesh) on 4 vCPUs (Intel Xeon).", "HSE06 single point, 5 runs: from 7 s (3 atoms, 6×6×6 k-mesh) to 1.7 min (30 atoms, 9 k-points, cell with vacuum) on 16 vCPUs (AMD EPYC), summing to 4.2 min.", "HSE06 single point with band energies (3 atoms, 6×6×6 k-mesh, bands at 1 k-point): 12 s on 16 vCPUs (AMD EPYC).", "Together these used 6.0 vCPU-hours.", "These runs were for 4 cuts of its faces together."]}}